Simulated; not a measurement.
{"formula": "Nb6FeAs2", "space_group": "P-62m", "property": "altermagnetism and spin splitting", "method": {"name": "r²SCAN", "program": "dft", "known_error": "Its classing of a given order agreed with a second analysis for all 137 antiferromagnets in our tests, so it is as sure as the calculated order and structure."}, "notes": ["The remaining notes are on the crystal's structure and ground state.", "r²SCAN puts the magnetic metals Cr, Fe and Co too low in energy beside many of their compounds, so one that has been made can seem unstable, most of all where that element is among its competing phases.", "r²SCAN can give a metal moments that are too large, or that the real one lacks, and can choose the wrong order."], "structure": {"cell": {"a": 7.075, "c": 3.44}, "sites": [["Nb", "3f", 0.413, 0, 0], ["Nb", "3g", 0.7512, 0, 0.5], ["Fe", "1a", 0, 0, 0], ["As", "2d", "1/3", "2/3", 0.5]], "relaxed_in": "r²SCAN", "starting_structure": "a calculated one from the Alexandria database"}, "values": {"is_altermagnet": false, "largest_spin_moment_within_a_sphere_μB": 1.03}, "ground_state": {"method": "r²SCAN", "program": "dft", "energy_above_hull_meV_per_atom": 65, "magnetic_order": "antiferromagnetic"}, "notes_on_the_results": {"notes": ["In the calculated order, spins are opposed in all of the Fe–Fe pairs at 3.44 Å. The real crystal's pattern can be another.", "It isn't an altermagnet, since a translation takes one spin's atoms to the other's, which makes the two spins' bands the same at every k-point. None of the orders that were searched is one."]}}